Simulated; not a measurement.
{"formula": "MnRh6Zn", "space_group": "P4/mmm", "property": "electric field gradients and quadrupole couplings", "method": {"name": "r²SCAN", "program": "dft", "known_error": "In our tests on 74 crystals, none a known magnet or with a U, 83 quadrupole couplings lay typically 10% from the measured ones, but small ones can be far off, and in four salts with nearly degenerate d orbitals Fe's Mössbauer splittings were mostly 1.6 to 3 times too large."}, "notes": ["The gradients are for atoms at rest. Vzz is the tensor's principal value of largest size. A coupling is the size of eQVzz/h, for the isotope's tabulated quadrupole moment Q (Stone, IAEA, INDC(NDS)-0833, 2021). A site's number counts its element's sites in the structure's order.", "The gradients are those of the magnetic state, whose order, uneven filling of the orbitals or slight distortion can give a site a gradient or an asymmetry that the structure's symmetry forbids. Where it makes a site's atoms differ, the largest is given. An NQR line leaves out the hyperfine field of that order, which would split it.", "The remaining notes are on the crystal's structure and ground state.", "r²SCAN can give a metal moments that are too large, or that the real one lacks, and can choose the wrong order."], "caution": "Some of these results are doubtful; see the notes after them.", "structure": {"cell": {"a": 5.376, "c": 3.78}, "sites": [["Mn", "1a", 0, 0, 0], ["Rh", "2f", 0, 0.5, 0], ["Rh", "4k", 0.2491, 0.2491, 0.5], ["Zn", "1c", 0.5, 0.5, 0]], "relaxed_in": "r²SCAN", "starting_structure": "a calculated one from the Alexandria database"}, "values": {"sites": {"Mn": {"Vzz_1e21_V_per_m2": -0.04}, "Rh1": {"Vzz_1e21_V_per_m2": -1.04, "asymmetry": 0.98}, "Rh2": {"Vzz_1e21_V_per_m2": null}, "Zn": {"Vzz_1e21_V_per_m2": 0.28, "asymmetry": 0.0, "isotope": "67Zn", "quadrupole_coupling_size_MHz": 0.836, "highest_NQR_line_MHz": 0.251}}}, "ground_state": {"method": "r²SCAN", "program": "dft", "energy_above_hull_meV_per_atom": 54, "magnetic_order": "antiferromagnetic"}, "notes_on_the_results": {"notes": ["In 10²¹ V/m², Vzz comes out as −0.21 (asymmetry 0.40) at Rh2. That isn't given as a value, since it changes much with the k-points.", "By Löwdin's projections, Mn's d orbitals hold 5.53 electrons, and dxy + dx²−y² − (dxz + dyz)/2 − dz² is +0.01, with z along the axis of Vzz. These counts move charge from anions to cations, so they compare only between sites with like neighbours, and to about 0.03 electron. A positive imbalance makes Vzz more positive, but uneven p orbitals, which aren't counted, often outweigh it.", "At Rh1 and Zn, a coarser mesh of k-points may change the gradient by up to a quarter, or by 0.04 × 10²¹ V/m² where it is small.", "At Mn the asymmetry comes out as 0.00, with Vzz along c, and 55Mn's coupling and highest NQR line as 0.315 and 0.095 MHz. Only Vzz is given as a value, and it shows only that the gradient is near zero, since in a metal so small a one may be mostly the k-mesh's noise.", "Where the asymmetry is near 1, Vzz's sign and axis say little."]}, "run_times": {"this_property": ["r²SCAN single point with electric field gradients, 2 runs (16 atoms, spin-polarised): 32 s (400 k-points) and 41 s (882 k-points) on 16 vCPUs (AMD EPYC).", "r²SCAN single point (16 atoms, 400 k-points, spin-polarised): 41 s on 16 vCPUs (AMD EPYC).", "Together these used 30 vCPU-minutes."]}}